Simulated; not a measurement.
{"formula": "Mg2CdS3", "space_group": "Fdd2", "property": "barrier to an ion's migration", "of": {"ion": "Mg", "charge": 2, "mechanism": "vacancy", "path": "the easiest that leads in all three directions"}, "method": {"name": "r²SCAN in a supercell, on paths from nudged elastic bands in the learned potential PET-MAD", "program": "The DFT code, with UPET 0.3.1 and ASE 3.30 for the paths", "known_error": "For doubly charged ions in crystals without moments we have compared only four barriers with measurements, which plain r²SCAN missed by 0.1 to 0.3 eV, three of them too low."}, "notes": ["The barrier is the least energy, above the lowest form of one isolated vacancy, at which the hops that were found join into one network in three directions. The energy to make the vacancy, its binding to other defects, and zero-point motion are left out.", "The supercell has 72 atoms and repeats every 11.5 Å, with the crystal's lattice held. The vacancy is made by removing Mg²⁺, against a uniform background charge, so no polaron goes with it.", "The potential's own figures and the size corrections come from structures that the learned potential PET-MAD relaxed and DFT didn't. The potential was trained on r²SCAN, and has no notion of charge.", "Each energy has its own size correction, for the strain between the defect and its periodic copies, which the potential finds in a cell of 288 atoms. By a sum over point charges, the charge's interaction with its copies makes the barrier too high by about 0.5 eV divided by the static permittivity, which wasn't calculated.", "An element's sites are numbered in the order in which the structure lists them.", "The search follows a limited number of forms and hops, and can miss a lower path.", "Fixed settings of the search for hops, unless a run says otherwise: BFGS relaxes the defect's forms to 0.015 eV/Å or for 150 steps, whichever comes first. Each hop is first relaxed halfway along, in up to 5 of the roomiest ways past the atoms in between. Only hops that may bear on a barrier, and a few more, get a band, by one of those ways. Another way gets one only if its middle lies below that band's top, so a lower way can be missed. A band starts with 5 to 9 images between its ends, and has springs of 1 eV/Å² and the improved tangent. FIRE moves it to 0.3 eV/Å or for 25 steps, and then, with its top image climbing and looser limits for the others, to 0.04 eV/Å or for 80 steps. A band that passes a resting place is split there. A top image that hasn't settled is then moved on its own, by BFGS. A hop is given up if its ends relax to other places, if over 0.12 eV/Å is left on its top image, or if an atom jumps over 2.2 Å between images. In a larger cell BFGS relaxes each form and saddle to 0.01 eV/Å or for 110 steps, with a saddle kept from moving along its unstable mode, or along its band if none is found. It counts as lost there if its fastest atom's distance to one of its 4 nearest neighbours changes by over 0.3 Å. Any band still running 120 minutes into the search is stopped, and so is any relaxation at 180 minutes.", "Fixed settings of the denser bands in PET-MAD: up to 12 hops that still have no saddle, and may decide the easiest path or the barrier that was asked for, get such bands from two starts, and keep the lower. Those have 7 to 35 images between their ends, whatever number the run has set, and springs of 5 eV/Å². FIRE moves them whole for up to 250 steps, and only then do their top images climb, by BFGS. They are given up 220 minutes into the search, and in this potential the search's other two limits on time are 180 minutes longer than usual.", "Fixed settings of DFT's correction of a hop: it takes up to 10 quasi-Newton steps, which start from the potential's force constants and move no atom over 0.2 Å. They end once the next is predicted to change the energy by under 0.02 eV, or 0.06 after the last that is allowed, and that change is added. A saddle whose first forces reach 0.15 eV/Å (rms) is also tested by a step off it, if any step is left.", "The remaining notes are on the crystal's structure and ground state.", "The gap in r²SCAN is typically 20 to 30% too narrow, by our tests."], "structure": {"cell": {"a": 8.102, "b": 24.308, "c": 11.464}, "sites": [["Mg", "8a", 0, 0, 0], ["Mg", "8a", 0, 0, 0.4994], ["Mg", "16b", 0.0008, 0.166, 0.4989], ["Cd", "16b", 0.0007, 0.3319, 0.4992], ["S", "16b", 0.0003, 0.2464, 0.3703], ["S", "16b", 0.0077, 0.0814, 0.8751], ["S", "16b", 0.0073, 0.4171, 0.8775]], "relaxed_in": "r²SCAN", "starting_structure": "a calculated one from the Alexandria database"}, "values": {"barrier_in_all_three_directions_eV": 0.83, "hops_calculated_in_DFT": [{"between": "Mg3 and Mg3", "length_Å": 4.03, "saddle_above_the_lowest_form_eV": 0.81}, {"between": "Mg2 and Mg3", "length_Å": 4.03, "direction": "along b", "saddle_above_the_lowest_form_eV": 0.83}], "energy_above_the_lowest_form_eV": {"Mg2": 0.0, "Mg3": 0.02, "Mg1": 0.02}, "neighbours_of_the_moving_ion": {"at_the_limiting_saddle": "2 S at 2.34 to 2.70 Å, 3 more S at 2.75 to 2.79 Å and 1 Cd at 3.24 Å", "nearest_other_atom_there": "Mg at 3.23 Å", "nearest_S_there_had_they_not_moved": "2.09 to 2.88 Å", "nearest_S_when_it_is_on_its_lattice_site": "4 at 2.45 Å"}, "size_correction_in_the_barrier_eV": -0.02, "by_the_learned_potential_alone": {"barrier_in_all_three_directions_eV": 0.84, "energies_along_the_limiting_hop_without_size_correction_eV": [0.02, 0.27, 0.71, 0.86, 0.87, 0.86, 0.69, 0.24, 0.01], "limiting_hop_bows_by_Å": 0.7}}, "ground_state": {"method": "r²SCAN", "program": "dft", "energy_above_hull_meV_per_atom": 21, "magnetic_order": "none"}, "notes_on_the_results": {"notes": ["As the potential relaxes it, without DFT, the vacancy is lowest at Mg1. It is 0.01 eV higher at Mg2 and 0.01 eV higher at Mg3.", "For the lowest vacancy and the other forms, DFT's energy is that of a structure which the potential relaxed and DFT didn't, since DFT's forces on it were already small.", "On the potential's vacancy and saddle, r²SCAN found forces of 0.06 eV/Å (rms). Relaxing the saddle in r²SCAN moved atoms by up to 0.07 Å. That took 1 step for the saddle.", "Of 13 candidate hops, the potential has a finished band for 7. With no correction for the cell's size, it has the limiting hop's top at 0.87 eV. The lowest hops that this calculation left to the potential are one from Mg2 to Mg3, of 4.06 Å, with its top at 0.88 eV; one from Mg2 to Mg1, of 4.05 Å along a, at 0.89 eV; one from Mg1 to Mg3, of 4.07 Å, at 0.92 eV. Those with no finished band include one from Mg1 to Mg3, of 5.71 Å, whose roughly relaxed middle lies at 1.46 eV.", "The easiest path, which crosses the crystal along ⟨101⟩, or along a like direction in a separate row, takes 0.81 eV, by a calculation that rests partly on structures which only the potential relaxed.", "In the supercell the potential has 0.85 eV for the saddle that limits its own easiest path, and on the same structures, with no atom moved, a second potential, PET-OMat, has 0.72 eV."]}, "run_times": {"this_property": ["The learned potential PET-MAD, relaxations and nudged elastic bands for a vacancy's hops, then single points of the smaller cell in PET-OMat (71 atoms, at least 7 paths, minima and saddles relaxed again with 287 atoms): 3.0 min on 16 vCPUs (Intel Xeon).", "The learned potential PET-MAD, finite-difference Hessian to precondition DFT's steps, 5 runs (71 atoms): 43 to 81 s each on 4 vCPUs, summing to 4.3 min.", "r²SCAN single point, 7 runs (71 atoms, 1 k-point, charged cell): 26 to 36 s each on 4 vCPUs (AMD EPYC), summing to 3.3 min.", "Together these used 78 vCPU-minutes."]}}